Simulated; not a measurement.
{"film": "amorphous In–Ga–Zn oxide (In:Ga:Zn = 3:2:1)", "defect": "one or two trapped holes", "series": "Trapped holes in amorphous In–Ga–Zn oxide (In:Ga:Zn = 3:2:1), from site to site", "method": "Plane-wave PAW DFT in our DFT code, at the one k-point (¼, ¼, ¼) and at the film's own fixed lattice. r²SCAN found the structures, with the middle of a smooth cutoff at 330 eV in the searches and then at 540 eV. HSE06, DD-PBE0 and HISS are single points at those structures, at 510 eV. DD-PBE0 has 1/ε∞ = 0.267 of exact exchange, by the film's calculated ε∞, and HISS is a double range-separated hybrid. An even number of electrons was relaxed without spin, and then tested for a lower magnetic state in r²SCAN, but not in the hybrids. \"HSE06, relaxed\" is no single point, but has each structure converged again in HSE06. At each charge DFT relaxed starting structures about the site. Where a first round of those gave a form of the wanted sort, with an even number of electrons, a learned potential proposed more. The lowest form of that sort was taken, which needn't be the lowest in the cell. Where hops were searched, it then settled, step by step, into any lower minimum that it reaches with its charge kept, either over less than 0.2 eV or, if that minimum is no hop away, by a way no higher than its lowest hop. The film wasn't annealed about it. No atom comes or goes, and charge 0 is the perfect film. At +2 two O are bonded, as a peroxide. The first starts lay within about 3.5 Å of the chosen O, and were followed wherever they relaxed to. At +1 one hole is trapped, within 4.2 Å of the chosen O, and may lie on other atoms. A single hole counts as trapped if two atoms have at least 0.45 of its spin in r²SCAN, by Hirshfeld's moments. r²SCAN tends to spread a hole, and to distort the film too little about it. It may find none where a hybrid would, and the hybrids' single points may bind one too weakly. That, or a missed form, would make the correlation energy U too low. So a hole was also relaxed in HSE06 directly, with the metals pushed back from one O near the defect, and the spin set there. It began from r²SCAN's lowest minimum, or from the form with no hole, and r²SCAN's starts may include its result. In \"HSE06, relaxed\", levels and comparisons between sites take the lower of the two forms, unless that hole went over 4.2 Å away. Where it's over 0.1 eV the lower, those comparisons leave out the other methods' values that involve this charge, as a film's means always do. They leave out those values in every method where HSE06's hole didn't stay at the defect, and r²SCAN's lies over 0.2 eV above one that spread or went elsewhere. A formation energy has the Fermi level at the same method's conduction edge and has Kumagai and Oba's correction for a charge's images. A level (q/q′) is the Fermi level at which those charges' lowest forms tie. Unless they say otherwise, levels are counted from the same method's conduction edge in the perfect cell, with its atoms at rest, so a positive one is in the band. The valence edge is that cell's highest filled level, and a level under it means that the holes would rather be in the band. Two charges' forms may lie at different places, and what is calculated from both then includes the energy of that move. The edges are from a 2×2×2 mesh through Γ. Electrons that spread over more than a quarter of the atoms are the band's, and give no value. Atoms' charges and spins, lengths and harmonic wavenumbers are r²SCAN's, the last with all but the defect's own atoms held. A free energy adds the ideal gases, those atoms' modes and an O₂'s spin states, less the chosen O's three modes for each O of the film that those atoms include or replace, and no other change in the film's vibrations or edges. To see whether the glass itself had relaxed, each of r²SCAN's forms was undone and relaxed, which can miss a gain. A form one hop away wasn't, and may include one. It's the end of a hop that was recorded, and others may end lower. In, Ga and Zn count as bonded to O, F or N within 2.65, 2.35 and 2.5 Å, and to Cl within 0.35 more. Two anions are bonded within 2.1 Å, or 2.3 with Cl. A metal's count of O leaves out an added O₂. Its bond to O is broken or made if it passes that length by 0.15 Å on both sides. Coordinates are in Å from the middle of the defect's anions, or from the O that has most of a lone hole, as are a form's distances to the chosen site and to other forms. The film's change leaves out any atom that is added or taken out, with its bonds.", "film's_making": "The film is modelled by 8 cubic, periodic and stoichiometric cells of 174 atoms, with no surface and no hydrogen of their own. A learned potential cooled each from a melt, at 10 K/ps from 1,900 to 700 K, at no pressure. r²SCAN relaxed the cells to zero pressure, though a cube keeps a shear stress of about 1 GPa, and aged them: it put a vacancy (neutral, and +2) or a proton at each O, or a hydride beside each metal atom, relaxed, undid that and relaxed again, and kept any form that was over 0.04 eV lower with no O–O or metal–metal bond. A wider search can still find lower ones. A sputtered or ALD film isn't made so, and its structure may differ.", "known_errors": "At 30 sites of ten such defects in three compositions, r²SCAN's search was repeated with up to twice the starts and other random shakes. Of their 55 forms, 51 kept their energy within 0.05 eV. The other four differed by 0.3 to 0.5 eV (20 to 35% of r²SCAN's mean gap), two each way, so a search can miss a lower form. In cells four times as large, relaxed again in r²SCAN at the lower cutoff and with no new search, 55 formation energies moved by 0.13 eV, and 39 levels by 0.12 (root mean squares; both about 9% of that gap). Those of charged added O, of two holes and of two trapped electrons moved by up to 0.5. One lone hole spread further there. At the same structures, 16 r²SCAN levels differed in VASP by 0.04 eV, and 47 formation energies by 0.08 (root mean squares; 3 and 6% of that gap). From each method's conduction edge, 27 two-electron levels of added O, and of N, F or Cl in an O's place, lay on average 0.60 eV higher in r²SCAN than in the RPA with G₀W₀'s edge, and 0.42 higher in HSE06 (20 and 14% of G₀W₀'s gap). DD-PBE0's and HISS's differed from the RPA's by 2 and 4% of it (root mean squares).", "lab_check": "No energy or level of this defect in an amorphous film was compared with a measurement, so those and their trends with composition are unchecked. We found no sound measured energy of a peroxide of In, Ga or Zn. In crystals, the enthalpies of making Li₂O₂, SrO₂ and BaO₂ from their metals' oxides and O₂ were compared with measured ones, at 298 K and with r²SCAN's harmonic modes. HSE06's were too high by 0.29 eV for each added O (a root mean square; 49% of their size), which misses our bar of 0.2 eV, DD-PBE0's by 49%, HISS's by 41% and r²SCAN's by 27%. HSE06's changes between metals were off by 17% of the measured changes, within our bar of 50%. In crystalline β-Ga₂O₃ a spin resonance is put down to a hole that traps itself on one O, though that is disputed. r²SCAN's search found none there, which is a miss. HSE06's direct relaxation was added after that, and so doesn't count, but traps one, with its level 0.14 eV (3% of the gap) over the valence edge. HSE06's gap of amorphous InGaZnO₄ is 21% under measured ones, and DD-PBE0's and HISS's are 8 to 9% over.", "cell": {"atoms": "In36 Ga24 Zn12 O102", "side_Å": 13.07, "film's_density_g/cm³": 6.15}, "site": "cell 7, site 170, an O that was chosen for having the largest share of its cell's highest filled level in r²SCAN", "that_O_in_the_perfect_film": {"its_metals_(and_how_many_O_each_has)": "Zn at 1.90 Å (4 O), Ga at 1.90 Å (5 O), Zn at 1.97 Å (5 O), In at 2.18 Å (6 O)", "Bader_charge_e": -1.3, "electron's_potential_energy_over_the_mean_at_O_eV": 0.21, "atoms_within_3.5_Å_of_it_xyz": "O 0.00 0.00 0.00; Zn 0.74 -1.69 0.46; Ga 0.59 1.74 0.48; Zn -1.77 0.18 0.84; In 0.38 0.24 -2.14; O 0.36 2.21 -1.29; O -0.61 1.60 2.09; O 1.03 -1.84 -1.70; O -2.19 -1.69 1.12; O 2.62 -1.31 0.68; O 2.34 1.59 1.05; O -2.84 1.24 -0.34; O -1.65 -0.01 -2.89; O 0.84 -0.75 3.15"}, "cell's_gap_eV": {"r²SCAN": 1.29, "HSE06": 2.39, "DD-PBE0": 3.25, "HISS": 3.32, "HSE06, relaxed": 2.43}, "calculated_static_permittivity_in_the_correction": 14.0, "charges": [{"charge": "+2", "starting_structures": "48, of which 3 shared their charge with a band, or had no bond to hold it", "it_is": "a peroxide ion", "bonds": ["O–O at 1.494 Å"], "its_anions": [{"atom": "O", "its_metals_(and_how_many_O_each_has)": "In at 2.24 Å (5 O), In at 2.29 Å (6 O), In at 2.45 Å (6 O)", "Bader_charge_e": -0.72}, {"atom": "O", "its_metals_(and_how_many_O_each_has)": "Ga at 2.00 Å (5 O), Zn at 2.02 Å (5 O)", "Bader_charge_e": -0.7}], "from_the_chosen_site_Å": 4.49, "film's_change": {"furthest_move": "Zn by 1.34 Å", "move_over_0.5_Å": "2 Zn, 2 O and 2 In", "bonds_broken": "2 In–O and 2 Zn–O", "bonds_made": "1 In–O and 2 Zn–O"}, "atoms_within_3.5_Å_xyz": "O -0.45 0.60 -0.02; O 0.45 -0.60 0.02; Ga 0.60 -1.40 -1.80; In 1.02 1.97 -1.02; Zn -0.13 -2.33 0.89; O 1.30 0.38 -2.24; O -1.28 -1.11 -2.10; In -0.25 2.13 1.67; In -2.15 0.77 -1.78; O 1.81 2.07 1.01; O 0.78 -1.81 2.62; O -0.01 -3.12 -1.03; O -2.03 -2.51 1.09; O -0.22 3.48 -0.12", "its_own_atoms'_wavenumbers_cm⁻¹": [828, 500, 402, 352, 334, 205], "formation_energy_eV": {"r²SCAN": 2.73, "HSE06": 3.03, "DD-PBE0": 3.78, "HISS": 3.97, "HSE06, relaxed": 3.08}, "of_which_the_images'_correction_in_r²SCAN_eV": 0.37}, {"charge": "+1", "starting_structures": "12, of which 10 spread the hole over many atoms", "atoms_with_at_least_0.1_of_the_hole's_spin": [{"atom": "O", "its_metals_(and_how_many_O_each_has)": "Ga at 1.85 Å (5 O), Zn at 1.93 Å (5 O), Zn at 1.94 Å (4 O)", "Bader_charge_e": -0.95, "spin": 0.57}, {"atom": "O", "its_metals_(and_how_many_O_each_has)": "Ga at 1.93 Å (5 O), In at 2.06 Å (6 O), In at 2.22 Å (6 O)", "Bader_charge_e": -1.14, "spin": 0.25, "from_the_first_Å": 2.5}], "from_the_chosen_site_Å": 3.1, "film's_change": {"furthest_move": "In by 0.65 Å", "move_over_0.5_Å": "1 In and 1 O", "bonds_broken": "2 In–O", "bonds_made": "1 In–O"}, "atoms_within_3.5_Å_xyz": "O 0.00 0.00 0.00; Ga -0.33 -0.22 -1.81; Zn 1.31 -0.55 1.31; Zn -1.56 0.29 1.12; O -0.98 -1.94 -1.23; O 0.26 1.64 -2.08; O -0.39 -0.35 2.65; O -1.83 2.10 0.29; O -2.25 0.21 -1.89; O 0.83 -2.41 1.49; O 1.29 -0.80 -2.61; O 2.99 -0.76 0.25; O 2.34 0.94 2.17; In -0.24 3.21 -0.87; O -3.00 -0.98 1.17", "formation_energy_eV": {"r²SCAN": 1.27, "HSE06": 1.67, "DD-PBE0": 2.05, "HISS": 2.12, "HSE06, relaxed": 1.68}, "of_which_the_images'_correction_in_r²SCAN_eV": 0.08, "the_hole_as_it_relaxed_in_HSE06_directly,_with_that_method's_lengths_and_spins": {"atoms_with_at_least_0.1_of_the_hole's_spin": [{"atom": "O", "its_metals_(and_how_many_O_each_has)": "Ga at 1.86 Å (5 O), Zn at 1.97 Å (5 O), Zn at 1.98 Å (4 O)", "spin": 0.72}, {"atom": "O", "its_metals_(and_how_many_O_each_has)": "Ga at 1.92 Å (5 O), In at 2.05 Å (6 O), In at 2.19 Å (6 O)", "spin": 0.18, "from_the_first_Å": 2.45}], "from_the_chosen_site_Å": 3.09, "from_the_other_charges'_forms_Å": {"+2": 1.7}, "film's_change": {"furthest_move": "In by 0.68 Å", "move_over_0.5_Å": "1 In and 1 O", "bonds_broken": "2 In–O", "bonds_made": "1 In–O"}, "formation_energy_eV": {"HSE06, relaxed": 1.69}}}], "between_the_charges'_forms_in_r²SCAN_Å": {"+2 and +1": 1.7}, "levels_from_the_conduction_edge_eV": {"(+2/0)": {"r²SCAN": -1.36, "HSE06": -1.51, "DD-PBE0": -1.89, "HISS": -1.99, "HSE06, relaxed": -1.54}, "(+2/+1)": {"r²SCAN": -1.45, "HSE06": -1.36, "DD-PBE0": -1.73, "HISS": -1.86, "HSE06, relaxed": -1.39}, "(+1/0)": {"r²SCAN": -1.27, "HSE06": -1.67, "DD-PBE0": -2.05, "HISS": -2.12, "HSE06, relaxed": -1.68}}, "those_levels_over_the_valence_edge_eV": {"(+2/0)": {"r²SCAN": -0.07, "HSE06": 0.87, "DD-PBE0": 1.35, "HISS": 1.33, "HSE06, relaxed": 0.89}, "(+2/+1)": {"r²SCAN": -0.16, "HSE06": 1.03, "DD-PBE0": 1.51, "HISS": 1.46, "HSE06, relaxed": 1.04}, "(+1/0)": {"r²SCAN": 0.02, "HSE06": 0.72, "DD-PBE0": 1.2, "HISS": 1.2, "HSE06, relaxed": 0.75}}, "correlation_energy_U,_the_second_electron's_level_less_the_first's_eV": {"r²SCAN": 0.18, "HSE06": -0.31, "DD-PBE0": -0.32, "HISS": -0.26, "HSE06, relaxed": -0.29}, "notes": ["At charge +1, the film doesn't go back once the defect is undone, but in r²SCAN stays 0.07 eV over where it began.", "In r²SCAN the level (+2/0) is under the valence edge, so that charge's holes would rather be in the band.", "In r²SCAN the level (+2/+1) is under the valence edge, so that charge's holes would rather be in the band."], "note_on_the_runs": "A run of rough relaxations has up to four, with the time of all and the steps of the longest.", "run_times": ["rough r²SCAN relaxations of a search, in our DFT code, 34 runs (174 atoms): 146 to 1,877 s each on 4 vCPUs (AMD EPYC, Intel Xeon).", "relaxations with a learned potential, and not DFT (174 atoms): 6 s on one shared H100.", "r²SCAN relaxation and single point, in our DFT code, 5 runs (174 atoms): 184 to 379 s each on 8 vCPUs (AMD EPYC).", "single points in HSE06, DD-PBE0, HISS, with the search for lower states, in our DFT code, 3 runs (174 atoms): 54 to 144 s each on one H100.", "HSE06 relaxation and single point, in our DFT code, 4 runs (174 atoms): 24 to 60 s each on one H100.", "r²SCAN force constants by finite differences, in our DFT code, 2 runs (174 atoms): 213 to 382 s each on 8 vCPUs (AMD EPYC).", "r²SCAN relaxation and single point, in our DFT code (174 atoms): 17 s on one H200.", "rough r²SCAN relaxations of a search, in our DFT code (174 atoms): 15 s on one H200.", "single points in HSE06, DD-PBE0, HISS, with the search for lower states, in our DFT code (174 atoms): 40 s on one H200.", "HSE06 relaxation and single point, in our DFT code (174 atoms): 29 s on one H200.", "single points in r²SCAN, HSE06, DD-PBE0, HISS, with the search for lower states, in our DFT code (174 atoms): 172 s on one H200.", "single points in HSE06, with the search for lower states, in our DFT code (174 atoms): 41 s on one H200."]}